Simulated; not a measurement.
{"formula": "Ni2W(CN)8", "space_group": "I4/mcm", "property": "vacancy", "of": {"defect": "W vacancy", "charge": 0}, "method": {"name": "r²SCAN supercell, relaxed in a fixed cell", "program": "dft", "known_error": "In 25 pure metals the vacancy's energy was 0.3 eV from the measured one on average and up to 1.1 eV off, and five vacancies other than O's in compounds with a gap were 0.2 to 1.1 eV too low; no alloy or metallic compound was checked, and of magnetic compounds only two oxides, whose O vacancies were 0.3 and 0.9 eV too high."}, "notes": ["It is in a supercell of 76 atoms that repeats every 10.9 Å.", "In the compound the chemical potential of W is at most its element's, and wherever it is lower, the vacancy costs less by as much.", "Only the neutral defect was calculated, though in a crystal with a gap a charged one may cost less.", "The values leave out spin–orbit coupling.", "The remaining notes are on the crystal's structure and ground state.", "The gap in r²SCAN is typically 20 to 30% too narrow, by our tests."], "caution": "Some of these results are doubtful; see the notes after them.", "structure": {"cell": {"a": 10.865, "c": 12.64}, "sites": [["Ni", "8h", 0.1852, 0.6852, 0], ["W", "4a", 0, 0, 0.25], ["C", "32m", 0.0658, 0.1492, 0.3452], ["N", "32m", 0.1061, 0.2252, 0.3992]], "relaxed_in": "r²SCAN", "starting_structure": "a measured one from the Crystallography Open Database"}, "values": {"formation_energy_with_its_atom_put_in_its_element_eV": 6.32, "the_same_with_no_atom_moved_eV": 14.65, "element_as": "bcc W (space group Im-3m)", "change_of_net_moment_muB": null}, "ground_state": {"method": "r²SCAN", "program": "dft", "energy_above_hull_meV_per_atom": 420, "magnetic_order": "none"}, "notes_on_the_results": {"notes": ["In the unrelaxed cell, electrons or holes crowd the bands, for which our own rough estimate has taken 0.55 eV off. Without such corrections, relaxing gains 8.87 eV.", "Relaxing moves the nearest atoms: 8 C by 0.18 to 1.09 Å outwards. That counts only the distance from the site, and the whole move is up to 1.71 Å. The distances that shorten by 0.4 Å or more, to under 3.6 Å, are 1 C–C from 2.51 to 1.32 Å, 3 C–C from 2.51 to 1.44 Å, 1 C–C from 2.73 to 1.44 Å, 1 C–N from 3.34 to 2.24 Å, 1 C–N from 3.57 to 2.34 Å, 1 C–C from 3.54 to 2.50 Å and 21 more, which may include new bonds. Further out, 2 N move by 0.6 to 1.1 Å.", "It has a moment of 1.45 μB. This cell's electrons don't divide between the spins in whole numbers, as a lone defect's would, so its moment is unsure. The crystal's gap in r²SCAN is 1.18 eV, and the vacancy leaves 1.0 electrons in it, about 0.6 eV above the valence band, and 6.0 empty states in it, about 0.8 eV above the valence band. Further empty levels lie down to about 0.2 eV under the conduction band.", "A learned potential (PET-OMat) gave DFT its first guess. It also pushed the atoms around this vacancy to look for other minima, and the lowest that it reached in that way led DFT to the form that counts. Such a search can miss a still lower one. Also relaxed: the same site from the undistorted crystal, 0.95 eV higher (its largest move is C's 0.87 Å and its shortest new contact is C–C at 1.67 Å)."]}, "run_times": {"this_property": ["The learned potential PET-OMat, relaxations of a supercell with a vacancy (75 atoms, 1 defect position): 2.6 min on 16 vCPUs (AMD EPYC).", "r²SCAN relaxation in a fixed cell, 4 runs (4 k-points): from 26 s (76 atoms, 6 steps) to 3.7 min (75 atoms, spin-polarised, 10 steps) on 16 vCPUs (Intel Xeon), summing to 5.5 min.", "r²SCAN single point, 8 runs: from 8 s (38 atoms, 54 k-points) to 6.0 min (75 atoms, 3×3×3 k-mesh, spin-polarised) on 16 vCPUs, summing to 11 min.", "Together these used 5.1 vCPU-hours.", "Its runs, timed or not, include those on the perfect crystal, but not any shared ones behind its element's energy."]}}